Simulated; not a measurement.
{"formula": "Y6Pt2Te3S", "space_group": "C2/m", "property": "electric field gradients and quadrupole couplings", "method": {"name": "r²SCAN+rVV10", "program": "dft", "known_error": "In our tests on 74 crystals, 83 quadrupole couplings of various elements lay typically 10% from the measured ones, and within 25% four times in five, though small ones can be far off."}, "notes": ["The gradients are for atoms at rest. Vzz is the tensor's principal value of largest size. A coupling is the size of eQVzz/h, for the isotope's tabulated quadrupole moment Q (Stone, IAEA, INDC(NDS)-0833, 2021). A site's number counts its element's sites in the structure's order.", "Spin–orbit coupling is left out, which can move the gradients at and beside Pt and Te. In our tests it moved some heavy elements' by next to nothing, and Bi's in Bi₂Se₃ by over half."], "caution": "Some of these results are doubtful; see the notes after them.", "structure": {"cell": {"a": 7.138, "b": 12.385, "c": 7.559, "beta": 108.23}, "sites": [["Y", "4i", 0.2304, 0, 0.2137], ["Y", "8j", 0.242, 0.3297, 0.2136], ["Pt", "4g", 0, 0.1673, 0], ["Te", "2c", 0, 0, 0.5], ["Te", "4h", 0, 0.3368, 0.5], ["S", "2b", 0, 0.5, 0]], "relaxed_in": "r²SCAN+rVV10", "starting_structure": "a calculated one from the Alexandria database"}, "values": {"sites": {"Y1": {"Vzz_1e21_V_per_m2": -3.41, "asymmetry": 0.93}, "Y2": {"Vzz_1e21_V_per_m2": -3.25, "asymmetry": 0.94}, "Pt": {"Vzz_1e21_V_per_m2": null}, "Te1": {"Vzz_1e21_V_per_m2": 7.28, "asymmetry": 0.65}, "Te2": {"Vzz_1e21_V_per_m2": 6.2, "asymmetry": 0.02}, "S": {"Vzz_1e21_V_per_m2": 1.19, "asymmetry": 0.04, "Vzz_axis": "at 63° to its shortest bond (to Y)", "isotope": "33S", "quadrupole_coupling_size_MHz": 2.0, "highest_NQR_line_MHz": 1.0}}}, "ground_state": {"method": "r²SCAN+rVV10", "program": "dft", "energy_above_hull_meV_per_atom": 40, "magnetic_order": "none"}, "notes_on_the_results": {"notes": ["In 10²¹ V/m², Vzz comes out as −5.34 (asymmetry 0.68) at Pt. That isn't given as a value, since it's what is left of large parts that cancel, on which our codes have disagreed.", "By Löwdin's projections, S's p orbital along the axis of Vzz holds 1.62 electrons, and the two across it 1.61 each on average. These counts move charge from anions to cations, so they compare only between sites with like neighbours, and to about 0.03 electron. In our tests an imbalance of under 0.2 electron followed the gradient poorly.", "At Y1, Y2, Te1 and Te2, a coarser mesh of k-points may change the gradient by up to a quarter, or by 0.04 × 10²¹ V/m² where it is small.", "Where the asymmetry is near 1, Vzz's sign and axis say little."]}, "run_times": {"this_property": ["r²SCAN+rVV10 single point with electric field gradients, 2 runs (12 atoms): 19 s (294 k-points) and 26 s (648 k-points) on 16 vCPUs (AMD EPYC).", "r²SCAN+rVV10 single point (12 atoms, 294 k-points): 23 s on 16 vCPUs (AMD EPYC).", "Together these used 18 vCPU-minutes."]}}